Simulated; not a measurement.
{"formula": "La4CN", "space_group": "P2/m", "property": "relaxed structure and formation energy", "method": {"name": "r²SCAN+rVV10", "program": "dft", "known_error": "On compounds with a large volume per atom in our tests, it missed measured formation enthalpies by 0.06 eV per atom and volumes by 1.7% on average. Its competing phases and elements may have used any of our builds. Put on one zero, their energies agreed within 0.13 meV per atom in nine of ten, but about one magnetic run in fifty ended in another state."}, "notes": ["A learned potential took the relaxation's first steps, and DFT finished it. No distortion of lower symmetry was looked for, except any that an order of spins or orbitals brings, so the crystal may be unstable against one.", "The hull is built from a list of measured and predicted phases of these elements, in the same method. Most of those were relaxed by a learned potential and then loosely by DFT, which in a few left the potential's cell as it was.", "The states at the Fermi level are averaged over about 0.1 eV.", "A label such as La1 counts that element's sites, in the structure's order.", "The formation energy is relative to double hcp La, graphite and N₂ molecules.", "r²SCAN+rVV10 can give a metal moments that are too large, or that the real one lacks, and can choose the wrong order."], "caution": "Some of these results are doubtful; see the notes after them.", "structure": {"cell": {"a": 6.402, "b": 3.704, "c": 7.396, "beta": 115.07}, "sites": [["La", "2m", 0.2347, 0, 0.7875], ["La", "2n", 0.2746, 0.5, 0.2145], ["C", "1a", 0, 0, 0], ["N", "1e", 0.5, 0.5, 0]], "relaxed_in": "r²SCAN+rVV10", "before_relaxation": {"source": "a calculated one from the Alexandria database", "space_group": "P2/m", "cell": {"a": 6.394, "b": 3.713, "c": 7.077, "beta": 104.72}, "sites": [["La", "2m", 0.2789, 0, 0.7931], ["La", "2n", 0.2298, 0.5, 0.21], ["C", "1a", 0, 0, 0], ["N", "1e", 0.5, 0.5, 0]]}}, "values": {"formation_energy_eV_per_atom": -0.647, "energy_above_hull_meV_per_atom": 3, "cohesive_energy_eV_per_atom": 5.55, "band_gap_eV": 0.0, "states_at_fermi_level_per_eV_per_atom": 0.63, "unenhanced_sommerfeld_coefficient_mJ_per_K2_per_mol_of_atoms": 1.49, "density_g_per_cm3": 6.08, "volume_Å3_per_atom": 26.48, "magnetic_order": "ferromagnetic", "kind_of_order_is_decided_in_this_method": false, "net_moment_μB_per_formula_unit": 0.43, "dimensions_of_bonding": 3, "is_polar": false, "nearest_neighbours_Å": {"La–N": 2.55, "La–C": 2.58}, "neighbours": {"La1": "2 N at 2.55 Å, 1 C at 2.59 Å and 10 La at 3.52 to 4.04 Å", "La2": "1 N at 2.56 Å, 2 C at 2.58 Å and 10 La at 3.58 to 3.98 Å", "C": "6 La (4 at 2.58 and 2 at 2.59 Å) [CLa₆ octahedron]", "N": "6 La (4 at 2.55 and 2 at 2.56 Å) [NLa₆ octahedron]"}, "lowest_mixture_of_other_formulas": [{"formula": "La2C", "space_group": "R-3m", "share_of_atoms": 0.5, "formation_energy_eV_per_atom": -0.22, "structure_is_by_analogy": true}, {"formula": "La4N3", "space_group": "R-3m", "share_of_atoms": 0.389, "formation_energy_eV_per_atom": -1.388, "structure_is_from": "OQMD"}, {"formula": "La", "share_of_atoms": 0.111}], "energy_above_that_mixture_meV_per_atom": 3}, "notes_on_the_results": {"notes": ["A rougher run with slight opposed spins ended close enough in energy to parallel spins that those may not be the lowest, so the kind of order isn't decided.", "Through its 1 C and 2 N, La1 shares edges with 3 La, and corners with 9 La (La–N/C–La 91 to 180°). Through its 2 C and 1 N, La2 shares edges with 3 La, and corners with 9 La (La–N/C–La 91 to 180°).", "The crystal's strongest bonds, judged by their lengths, formed layers before its relaxation, and now form a three-dimensional network. A bond that joins them, La–La, has shortened from 4.65 to 3.98 Å.", "Another structure of this formula, one from OQMD in space group P2/m too but with its atoms arranged differently, lies 9 meV per atom above the crystal."]}, "run_times": {"relaxation_and_ground_state": ["The learned potential PET-MAD, first guess at the structure, which DFT may not use (6 atoms): 14 s on 4 vCPUs (AMD EPYC).", "r²SCAN+rVV10 single point, 6 runs (6 atoms): from 13 s (200 k-points, light settings) to 73 s (200 k-points, spin-polarised, light settings) on 4 vCPUs (AMD EPYC), summing to 3.3 min.", "r²SCAN+rVV10 single point, 7 runs: from 9 s (6 atoms, 560 k-points) to 32 s (12 atoms, 120 k-points, spin-polarised, light settings) on 16 vCPUs (AMD EPYC), summing to 2.2 min.", "r²SCAN+rVV10 relaxation, 4 runs (6 atoms, 240 k-points): from 17 s (9 steps) to 39 s (spin-polarised, 7 steps) on 16 vCPUs, summing to 1.7 min.", "r²SCAN+rVV10 single point with band energies (6 atoms, 616 k-points, bands at 404 k-points, spin-polarised): 40 s on 16 vCPUs (AMD EPYC).", "Together these used 87 vCPU-minutes."]}}